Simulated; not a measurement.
{"formula": "Sr2PaN3", "space_group": "Fddd", "property": "electric field gradients and quadrupole couplings", "method": {"name": "r²SCAN", "program": "dft", "known_error": "In our tests on 74 crystals, 83 quadrupole couplings of various elements lay typically 10% from the measured ones, and within 25% four times in five, though small ones can be far off."}, "notes": ["The gradients are for atoms at rest. Vzz is the tensor's principal value of largest size. A coupling is the size of eQVzz/h, for the isotope's tabulated quadrupole moment Q (Stone, IAEA, INDC(NDS)-0833, 2021). A site's number counts its element's sites in the structure's order. The gradients are calculated with harder PAW data than usual, which can change the gradients at elements other than Pa by about a tenth.", "Spin–orbit coupling is left out, which can move the gradients at and beside Pa. In our tests it moved some heavy elements' by next to nothing, and Bi's in Bi₂Se₃ by over half.", "The remaining notes are on the crystal's structure and ground state.", "Few compounds of Pa have been made, so a missing competing phase is likelier than usual.", "The gap in r²SCAN is typically 20 to 30% too narrow, by our tests.", "With spin–orbit coupling a gap in r²SCAN is usually too narrow, so it needn't be nearer the real one than the gap without."], "caution": "Some of these results are doubtful; see the notes after them.", "structure": {"origin_choice": 2, "cell": {"a": 7.342, "b": 10.366, "c": 21.828}, "sites": [["Sr", "16g", 0.125, 0.125, 0.0428], ["Sr", "16g", 0.125, 0.125, 0.3742], ["Pa", "16g", 0.125, 0.125, 0.5414], ["N", "16e", 0.4223, 0.125, 0.125], ["N", "32h", 0.1043, 0.352, 0.7181]], "relaxed_in": "r²SCAN", "starting_structure": "a calculated one from the Alexandria database"}, "values": {"sites": {"Sr1": {"Vzz_1e21_V_per_m2": -8.77, "asymmetry": 0.27, "isotope": "87Sr", "quadrupole_coupling_size_MHz": 64.7, "highest_NQR_line_MHz": 10.7}, "Sr2": {"Vzz_1e21_V_per_m2": 8.91, "asymmetry": 0.98, "isotope": "87Sr", "quadrupole_coupling_size_MHz": 65.7, "highest_NQR_line_MHz": 10.0}, "Pa": {"Vzz_1e21_V_per_m2": 31.3, "asymmetry": 0.09, "Vzz_axis": "at 61° to its shortest bond (to N)"}, "N1": {"Vzz_1e21_V_per_m2": -1.14, "asymmetry": 0.36, "isotope": "14N", "quadrupole_coupling_size_MHz": 0.564, "highest_NQR_line_MHz": 0.474}, "N2": {"Vzz_1e21_V_per_m2": -0.92, "asymmetry": 0.41, "isotope": "14N", "quadrupole_coupling_size_MHz": 0.453, "highest_NQR_line_MHz": 0.386}}}, "ground_state": {"method": "r²SCAN", "program": "dft", "energy_above_hull_meV_per_atom": 0, "magnetic_order": "none"}, "notes_on_the_results": {"notes": ["Among the atoms of Pa, Vzz lies along 2 different directions.", "Where the asymmetry is near 1, Vzz's sign and axis say little."]}, "run_times": {"this_property": ["r²SCAN single point with electric field gradients (24 atoms, 96 k-points, 800 eV cutoff): 33 s on 16 vCPUs (AMD EPYC)."]}}